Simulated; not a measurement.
{"formula": "La3Ag6In5", "space_group": "Immm", "property": "electric field gradients and quadrupole couplings", "method": {"name": "r²SCAN", "program": "dft", "known_error": "In our tests on 74 crystals, 83 quadrupole couplings of various elements lay typically 10% from the measured ones, and within 25% four times in five, though small ones can be far off."}, "notes": ["The gradients are for atoms at rest. Vzz is the tensor's principal value of largest size. A coupling is the size of eQVzz/h, for the isotope's tabulated quadrupole moment Q (Stone, IAEA, INDC(NDS)-0833, 2021). A site's number counts its element's sites in the structure's order.", "Spin–orbit coupling is left out, which can move the gradients at and beside In. In our tests it moved some heavy elements' by next to nothing, and Bi's in Bi₂Se₃ by over half."], "caution": "Some of these results are doubtful; see the notes after them.", "structure": {"cell": {"a": 4.873, "b": 9.567, "c": 14.293}, "sites": [["La", "2a", 0, 0, 0], ["La", "4i", 0, 0, 0.2999], ["Ag", "4h", 0, 0.1744, 0.5], ["Ag", "8l", 0, 0.2841, 0.1379], ["In", "2d", 0.5, 0, 0.5], ["In", "8l", 0, 0.3536, 0.3423]], "relaxed_in": "r²SCAN", "starting_structure": "a guess, made by putting other elements into another crystal's structure, and relaxing or resizing it with learned potentials"}, "values": {"sites": {"La1": {"Vzz_1e21_V_per_m2": -9.44, "asymmetry": 0.44, "isotope": "139La", "quadrupole_coupling_size_MHz": 47.0, "highest_NQR_line_MHz": 9.88}, "La2": {"Vzz_1e21_V_per_m2": 3.24, "asymmetry": 0.49, "isotope": "139La", "quadrupole_coupling_size_MHz": 16.1, "highest_NQR_line_MHz": 3.37}, "Ag1": {"Vzz_1e21_V_per_m2": 1.52, "asymmetry": 0.53}, "Ag2": {"Vzz_1e21_V_per_m2": 5.38, "asymmetry": 0.5}, "In1": {"Vzz_1e21_V_per_m2": -6.81, "asymmetry": 0.67, "Vzz_axis": "along c", "isotope": "115In", "quadrupole_coupling_size_MHz": 127, "highest_NQR_line_MHz": 20.4}, "In2": {"Vzz_1e21_V_per_m2": 7.71, "asymmetry": 0.01, "Vzz_axis": "towards a neighbouring Ag", "isotope": "115In", "quadrupole_coupling_size_MHz": 144, "highest_NQR_line_MHz": 24.0}}}, "ground_state": {"method": "r²SCAN", "program": "dft", "energy_above_hull_meV_per_atom": 1, "magnetic_order": "none"}, "notes_on_the_results": {"notes": ["By Löwdin's projections, In1's p orbital along the axis of Vzz holds 0.97 electrons, and the two across it 0.89 each on average; In2's p orbital along the axis of Vzz holds 0.80 electrons, and the two across it 0.86 each on average. These counts move charge from anions to cations, so they compare only between sites with like neighbours, and to about 0.03 electron. In our tests an imbalance of under 0.2 electron followed the gradient poorly.", "At La1, La2, Ag1 and Ag2, a coarser mesh of k-points may change the gradient by up to a quarter, or by 0.04 × 10²¹ V/m² where it is small."]}, "run_times": {"this_property": ["r²SCAN single point with electric field gradients, 2 runs (14 atoms): 13 s (288 k-points) and 39 s (675 k-points) on 16 vCPUs (AMD EPYC).", "r²SCAN single point (14 atoms, 288 k-points): 17 s on 16 vCPUs (AMD EPYC).", "Together these used 18 vCPU-minutes."]}}